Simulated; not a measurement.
{"formula": "CsGdMo2O8", "space_group": "P2/c", "property": "electronic permittivity and Born charges", "method": {"name": "HSE06 perturbation theory, with the ions held, on the structure from r²SCAN, in its magnetic order", "program": "dft", "known_error": "In our tests of HSE06 on 15 magnetic insulators, beside four in which it gave no value or didn't finish, the electronic permittivity was typically 6% from the measured one, and no crystal's mean error was much over 10%, except in two compounds of Eu, whose values were 20 and 51% too high."}, "notes": ["The indices and the reflectance, at normal incidence, hold well below the gap and above the vibrations, and the polarisability is by Clausius and Mossotti's relation. A single permittivity is a mean over directions, and the single index and the reflectance follow from the mean electronic permittivity. The principal indices are listed lowest first, and the birefringence is their spread.", "Tensors have x along a and y in the plane of a and b, and a Born tensor is that of the atom at its site's listed position, with a row for each direction of the field. An element's sites are numbered in the structure's order.", "The structure's stability wasn't tested in HSE06.", "The remaining notes are on the crystal's structure and ground state.", "In a wide-gap oxide of Ti, V, Nb, Ta, Mo or W, the gap in r²SCAN is typically 0 to 15% below the measured edge of absorption, by our tests.", "r²SCAN can choose the wrong magnetic order, or give one to a crystal that really has none."], "caution": "The crystal's structure or ground state is in some doubt; see the notes after the results.", "structure": {"cell": {"a": 9.663, "b": 5.067, "c": 8.094, "beta": 92.84}, "sites": [["Cs", "2e", 0, 0.0563, 0.25], ["Gd", "2f", 0.5, 0.9986, 0.25], ["Mo", "4g", 0.3044, 0.4792, 0.4881], ["O", "4g", 0.1409, 0.3851, 0.9762], ["O", "4g", 0.3134, 0.2656, 0.6625], ["O", "4g", 0.3138, 0.2624, 0.3162], ["O", "4g", 0.4324, 0.2528, 0.9961]], "relaxed_in": "r²SCAN", "starting_structure": "a calculated one from the Materials Project"}, "values": {"electronic_permittivity": 3.32, "refractive_index": 1.82, "principal_refractive_indices": [1.789, 1.836, 1.844], "birefringence": 0.055, "reflectance_below_the_gap": 0.085, "electronic_polarisability_Å3_per_formula_unit": 20.6, "electronic_permittivity_tensor": [[3.2, 0, 0.01], [0, 3.37, 0], [0.01, 0, 3.4]], "born_charges_e": [{"site": "Cs", "mean": 1.49, "tensor": [[1.85, 0, 0.01], [0, 1.43, 0], [0.05, 0, 1.19]]}, {"site": "Gd", "mean": 4.24, "tensor": [[3.34, 0, -0.06], [0, 5.2, 0], [-0.03, 0, 4.19]]}, {"site": "Mo", "mean": 4.54, "tensor": [[4.17, -0.36, 0.03], [0.27, 4.32, 0.02], [0, -0.01, 5.13]]}, {"site": "O1", "mean": -1.53, "tensor": [[-2.66, -0.94, -0.1], [-0.94, -1.1, -0.02], [-0.11, -0.03, -0.85]]}, {"site": "O2", "mean": -1.89, "tensor": [[-1.01, 0.35, -0.27], [0.43, -1.95, 1.19], [-0.4, 1.27, -2.7]]}, {"site": "O3", "mean": -1.91, "tensor": [[-1.17, 0.42, 0.37], [0.53, -1.97, -1.15], [0.52, -1.24, -2.58]]}, {"site": "O4", "mean": -2.08, "tensor": [[-1.93, 1.05, -0.01], [1.33, -2.62, 0.06], [-0.02, 0.06, -1.69]]}]}, "ground_state": {"method": "r²SCAN", "program": "dft", "energy_above_hull_meV_per_atom": 0, "magnetic_order": "antiferromagnetic", "kind_of_order_is_decided_in_this_method": false}, "notes_on_the_results": {"notes": ["The remaining notes are on the crystal's structure and ground state.", "Learned potentials relaxed some other structures of this formula and put them higher, and DFT didn't calculate them, so one may still be lower.", "The magnetic order is undecided, since the lowest states are too close to rank with confidence."]}, "run_times": {"this_property": ["HSE06 single point (24 atoms, 8 k-points, spin-polarised): 46 s on 16 vCPUs (AMD EPYC).", "HSE06 DFPT permittivity and Born charges with their ground state (24 atoms, 8 k-points, further k-points of its own for the field's response, spin-polarised): 5.0 min on 32 vCPUs (AMD EPYC).", "Together these used 2.9 vCPU-hours."]}}